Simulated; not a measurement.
{"material": "amorphous SiO₂/largely crystalline HfO₂ with an oxide layer of 50% Ca and 50% Ga", "family": "dipole layers between amorphous silica and largely crystalline hafnia", "design": {"dopant": "Ca", "codopant": "Ga", "share": 50}, "added_cations_1e14_per_cm2": {"Ca": 3.63, "Ga": 3.63}, "method": "Learned potentials made this structure. NEP89 quenched the two films, and PET-MAD relaxed them, and then, with every mass set to 25 u, melted the middle of the stack at 5000 K, held it at 3200 K for 4.5 ps, cooled it to 1400 K in 9 ps and then to 100 K, and relaxed it. r²SCAN at 500 eV (PAW, Γ point, dipole correction) then relaxed it for up to 12 steps, towards 0.12 eV/Å. Atoms tagged 0 stayed where the potentials put them, and those tagged 2 moved as one body. The undoped stacks' and crystalline oxides' values were calculated beforehand in the DFT code, with the same PAW files. A threshold shift is the vacuum step of a blank, which is the same stack with a layer of HfO₂, less this stack's.", "check_against_measurements": "This method missed its check: for six elements, differences between mean shifts were 0.32 V off, where 0.25 was allowed and predicting no change gives 0.44. That supports a large change's direction, and not its size. The other quantities are unchecked. No measured shift was compared for Ca. No measured shift was compared for Ga.", "limits": "There is no silicon channel, gate metal or fixed charge, and the layer was put at the interface by hand. The potentials have no explicit long-range electrostatics. PET-MAD's energies favour large dipoles more than r²SCAN's do, so it probably exaggerates differences between layers. The slab's free faces can set its gap. The melt's height is fixed by an assumed volume for each oxide, which the added thickness mostly repeats.", "note": "This is one small glass. Its step scatters from glass to glass by 0.6 to 1.2 V, depending on the layer, so only the mean of many is a prediction. A state's shares are as the DFT code divides it among the atoms, and another division would give other shares.", "zero_of_the_shifts": "The blank only adds HfO₂ to HfO₂, which should shift nothing, yet its vacuum step lies 0.26 ± 0.05 V from that of the stack with no layer, for an unknown cause. So the zero of these shifts is unsure by about that much, and those from the blank were mostly more negative than the measured ones.", "threshold_shift_of_all_cells_V": {"mean": -0.454, "standard_error": 0.081, "cells": 127, "mean_from_the_stack_with_no_layer": -0.193}, "r2SCAN": {"vacuum_step_hafnia_less_silica_eV": -0.692, "slab_gap_eV": 4.088, "highest_filled_state_shares": {"O": 0.95, "Si": 0.0, "Hf": 0.05, "Ca": 0.0, "Ga": 0.0}, "lowest_empty_state_shares": {"O": 0.62, "Si": 0.12, "Hf": 0.02, "Ca": 0.04, "Ga": 0.2}, "threshold_shift_V": -1.693, "largest_force_left_eV_per_angstrom": 0.329, "dopants": {"Ca": {"effective_coordination_number": 4.87, "oxygen_bond_angstrom": 2.38, "share_of_its_oxygens_on_Si": 0.68, "share_of_its_oxygens_on_Hf": 0.37}, "Ga": {"effective_coordination_number": 3.91, "oxygen_bond_angstrom": 1.842, "share_of_its_oxygens_on_Si": 0.67, "share_of_its_oxygens_on_Hf": 0.33}}, "Si_O_Si_bridges": 40, "oxygens_on_one_Si": 16, "O_O_bonds": 0}, "structure_from_the_learned_potentials": {"cell_angstrom": [10.5, 10.5, 29.0], "elements": "O Si Si Si O O O Si O O O Si Si O Si O Si Si Si O Si O O Si O O O Si Si O O O O O Si O O Si O O Si O O O O Si O O Si O O O O Si O Si O O O Si Si O O Si O O O O O O O O Hf O O Hf O O O O Hf O O Hf Hf O Hf O O O Hf O Hf O O O O O Hf O Hf O O O Hf O O Hf O O Hf Hf O O Hf O O O O Hf Hf O O O O Hf O Hf O O Hf O O O Hf O O O Hf O Hf O O Hf Ca O O Ga Ga O O O Ca O Ca O Ga Ga O O Ca O", "tags": "111000111110010001101110010110011100010110000011001010110000011100100001212122111212211222111112212121112212111121222211221111222212112222221121111111111111111111", "positions_angstrom": [[4.346, 4.69, 12.494], [3.348, 4.282, 11.317], [6.745, 6.942, 9.274], [1.159, 3.825, 6.152], [6.919, 7.622, 6.168], [6.469, 1.469, 6.389], [10.025, 4.442, 10.232], [8.244, 4.426, 10.434], [8.217, 0.383, 14.18], [8.942, 7.821, 16.238], [3.126, 8.23, 10.918], [8.874, 3.632, 6.478], [10.361, 4.846, 8.653], [2.394, 5.57, 10.927], [3.841, 4.795, 5.956], [1.033, 4.197, 7.739], [7.846, 0.888, 7.067], [8.302, 1.427, 10.038], [3.231, 9.705, 10.365], [4.77, 3.497, 5.557], [0.037, 5.156, 14.184], [9.838, 0.933, 10.167], [0.28, 0.908, 13.806], [8.081, 8.376, 7.052], [1.217, 0.791, 8.389], [0.441, 5.937, 12.798], [1.856, 8.238, 7.57], [5.309, 10.237, 12.359], [0.487, 0.007, 9.545], [8.982, 2.022, 6.771], [10.392, 9.069, 9.021], [7.979, 4.601, 11.96], [6.267, 7.329, 10.795], [8.887, 8.041, 11.271], [2.26, 1.358, 7.286], [3.602, 4.779, 7.555], [3.718, 9.927, 8.779], [9.763, 10.339, 14.51], [2.317, 4.683, 5.364], [8.012, 2.995, 9.741], [7.417, 1.416, 13.171], [7.567, 8.204, 8.611], [1.594, 2.268, 6.137], [10.159, 4.002, 5.526], [4.715, 6.122, 5.634], [6.066, 3.047, 6.44], [2.156, 3.214, 11.712], [7.85, 1.375, 11.611], [0.318, 7.854, 8.045], [0.245, 6.421, 8.819], [1.639, 10.202, 10.645], [8.157, 9.908, 6.51], [10.248, 2.383, 15.897], [4.162, 3.597, 8.497], [5.526, 7.783, 15.93], [7.409, 8.112, 11.802], [7.372, 3.883, 5.916], [3.384, 2.216, 8.098], [7.768, 0.681, 8.652], [3.17, 9.232, 7.403], [5.41, 7.195, 6.644], [4.244, 3.833, 10.053], [7.628, 5.608, 9.55], [0.743, 2.268, 14.62], [5.585, 6.609, 8.159], [2.811, 0.039, 6.51], [4.269, 0.163, 11.194], [9.612, 7.793, 6.924], [8.996, 4.578, 7.8], [4.389, 8.449, 6.712], [5.712, 3.369, 8.012], [7.252, 7.482, 13.311], [4.142, 0.055, 23.208], [3.849, 4.953, 15.892], [5.614, 0.056, 21.823], [2.708, 10.492, 19.49], [2.849, 8.813, 23.58], [8.134, 7.055, 21.628], [8.765, 1.894, 18.242], [3.88, 6.629, 17.783], [0.116, 1.395, 17.612], [8.137, 3.556, 21.63], [6.528, 7.045, 18.011], [4.142, 3.556, 23.21], [6.726, 5.309, 22.114], [7.016, 8.889, 19.9], [7.806, 7.062, 19.538], [5.609, 7.057, 21.82], [0.043, 1.805, 23.631], [0.042, 8.807, 23.633], [5.597, 5.721, 16.589], [4.071, 8.922, 19.164], [6.255, 3.621, 19.262], [6.703, 1.79, 19.991], [6.668, 4.136, 17.414], [2.888, 0.057, 21.622], [5.29, 8.805, 23.636], [1.611, 8.777, 19.992], [9.394, 3.556, 23.211], [2.905, 7.581, 14.694], [1.475, 5.31, 22.109], [9.763, 10.111, 18.726], [9.546, 7.277, 18.844], [4.168, 9.969, 16.437], [1.479, 1.808, 22.107], [0.358, 7.059, 21.818], [4.596, 9.17, 13.322], [6.729, 1.806, 22.116], [1.746, 0.089, 17.694], [1.551, 1.718, 20.021], [5.541, 8.845, 17.759], [2.499, 6.373, 16.173], [5.614, 3.557, 21.824], [4.412, 4.106, 19.117], [1.478, 8.808, 22.106], [0.363, 0.058, 21.817], [0.04, 5.307, 23.633], [5.287, 5.307, 23.636], [10.056, 10.299, 16.121], [3.386, 1.412, 16.74], [9.392, 7.057, 23.21], [8.14, 0.05, 21.63], [3.881, 1.457, 18.72], [6.827, 10.373, 17.706], [5.03, 2.145, 16.078], [7.949, 0.296, 19.317], [2.886, 3.558, 21.626], [9.396, 0.054, 23.21], [8.1, 5.309, 23.584], [8.103, 1.808, 23.585], [2.683, 7.177, 19.341], [2.846, 5.312, 23.58], [0.272, 3.596, 13.704], [7.504, 2.803, 14.004], [6.727, 8.806, 22.114], [2.882, 7.066, 21.624], [0.361, 3.559, 21.818], [2.85, 1.809, 23.579], [4.139, 7.058, 23.209], [5.29, 1.806, 23.636], [2.602, 3.41, 19.384], [1.788, 2.789, 17.657], [8.1, 8.806, 23.586], [10.252, 8.553, 17.512], [7.294, 2.031, 16.357], [8.981, 5.593, 14.436], [5.801, 1.069, 13.178], [8.628, 7.563, 14.511], [7.522, 4.646, 13.703], [1.902, 5.314, 19.828], [0.88, 5.484, 15.476], [6.677, 9.58, 11.796], [0.504, 8.115, 11.814], [6.977, 5.279, 20.042], [4.186, 6.982, 12.346], [2.322, 2.142, 14.994], [0.938, 4.598, 11.623], [4.253, 8.783, 15.049], [6.193, 5.14, 14.772], [9.909, 8.852, 13.84], [4.426, 3.392, 14.33], [1.495, 7.487, 17.607]]}, "structure_after_r2SCAN": {"cell_angstrom": [10.5, 10.5, 29.0], "elements": "O Si Si Si O O O Si O O O Si Si O Si O Si Si Si O Si O O Si O O O Si Si O O O O O Si O O Si O O Si O O O O Si O O Si O O O O Si O Si O O O Si Si O O Si O O O O O O O O Hf O O Hf O O O O Hf O O Hf Hf O Hf O O O Hf O Hf O O O O O Hf O Hf O O O Hf O O Hf O O Hf Hf O O Hf O O O O Hf Hf O O O O Hf O Hf O O Hf O O O Hf O O O Hf O Hf O O Hf Ca O O Ga Ga O O O Ca O Ca O Ga Ga O O Ca O", "tags": "111000111110010001101110010110011100010110000011001010110000011100100001212122111212211222111112212121112212111121222211221111222212112222221121111111111111111111", "positions_angstrom": [[4.302, 4.962, 12.372], [3.29, 4.492, 11.229], [6.748, 6.953, 9.257], [1.159, 3.825, 6.152], [6.919, 7.622, 6.168], [6.469, 1.469, 6.389], [9.964, 4.431, 10.22], [8.187, 4.425, 10.408], [7.666, 0.415, 14.147], [8.375, 7.876, 16.289], [3.46, 8.252, 11.01], [8.874, 3.632, 6.478], [10.361, 4.846, 8.653], [2.199, 5.54, 10.623], [3.841, 4.795, 5.956], [1.033, 4.197, 7.739], [7.846, 0.888, 7.067], [8.29, 1.426, 10.04], [3.23, 9.666, 10.357], [4.77, 3.497, 5.557], [-0.303, 5.213, 14.071], [9.838, 0.944, 10.17], [-0.308, 0.929, 13.804], [8.081, 8.376, 7.052], [1.217, 0.791, 8.389], [0.203, 5.969, 12.709], [1.856, 8.238, 7.57], [5.033, 10.439, 12.3], [0.477, -0.014, 9.548], [8.982, 2.022, 6.771], [10.392, 9.069, 9.021], [7.823, 4.634, 11.909], [6.326, 7.398, 10.754], [8.819, 8.444, 11.396], [2.26, 1.358, 7.286], [3.602, 4.779, 7.555], [3.718, 9.927, 8.779], [9.18, 10.389, 14.566], [2.317, 4.683, 5.364], [7.988, 2.987, 9.725], [7.144, 1.553, 13.079], [7.567, 8.204, 8.611], [1.594, 2.268, 6.137], [10.159, 4.002, 5.526], [4.715, 6.122, 5.634], [6.066, 3.047, 6.44], [2.193, 3.459, 11.974], [7.776, 1.382, 11.596], [0.318, 7.854, 8.045], [0.245, 6.421, 8.819], [1.602, 10.041, 10.635], [8.157, 9.908, 6.51], [9.653, 2.458, 15.852], [4.162, 3.597, 8.497], [4.303, 7.781, 15.777], [7.301, 8.352, 11.763], [7.372, 3.883, 5.916], [3.384, 2.216, 8.098], [7.768, 0.681, 8.652], [3.17, 9.232, 7.403], [5.41, 7.195, 6.644], [4.178, 3.834, 10.056], [7.629, 5.624, 9.512], [0.13, 2.314, 14.582], [5.585, 6.609, 8.159], [2.811, 0.039, 6.51], [4.017, 0.372, 11.139], [9.612, 7.793, 6.924], [8.996, 4.578, 7.8], [4.389, 8.449, 6.712], [5.712, 3.369, 8.012], [6.961, 7.663, 13.22], [3.237, 0.057, 22.971], [3.312, 5.206, 15.388], [4.709, 0.058, 21.586], [1.929, 10.472, 19.291], [1.944, 8.815, 23.343], [7.229, 7.057, 21.391], [7.947, 1.946, 18.081], [3.156, 6.457, 17.691], [-0.603, 1.493, 17.637], [7.232, 3.558, 21.392], [5.874, 7.141, 17.63], [3.237, 3.558, 22.973], [5.821, 5.311, 21.877], [6.138, 8.885, 19.632], [7.034, 7.104, 19.289], [4.704, 7.059, 21.583], [-0.862, 1.807, 23.394], [-0.863, 8.809, 23.396], [5.008, 5.722, 16.34], [3.276, 8.903, 18.96], [5.541, 3.626, 19.059], [5.856, 1.773, 19.776], [5.94, 4.124, 17.207], [1.984, 0.059, 21.385], [4.385, 8.807, 23.399], [0.767, 8.767, 19.728], [8.489, 3.558, 22.974], [1.97, 8.047, 14.378], [0.57, 5.312, 21.872], [9.004, 10.236, 18.72], [8.836, 7.401, 18.826], [3.425, 10.143, 16.344], [0.574, 1.81, 21.87], [-0.547, 7.061, 21.581], [4.356, 9.478, 13.389], [5.824, 1.808, 21.879], [0.939, 0.083, 17.544], [0.632, 1.741, 19.73], [4.754, 8.878, 17.584], [2.064, 6.694, 15.9], [4.709, 3.559, 21.586], [3.68, 4.036, 18.936], [0.573, 8.81, 21.869], [-0.542, 0.06, 21.58], [-0.864, 5.309, 23.396], [4.382, 5.309, 23.399], [9.31, 10.41, 16.172], [2.728, 1.568, 16.622], [8.487, 7.059, 22.973], [7.235, 0.052, 21.393], [3.113, 1.448, 18.625], [6.049, 10.389, 17.47], [4.314, 2.323, 15.858], [7.132, 0.316, 19.124], [1.982, 3.56, 21.389], [8.492, 0.056, 22.972], [7.195, 5.311, 23.347], [7.198, 1.81, 23.348], [1.902, 7.132, 19.123], [1.942, 5.314, 23.342], [-0.186, 3.638, 13.626], [7.259, 2.916, 13.949], [5.822, 8.808, 21.876], [1.977, 7.068, 21.387], [-0.544, 3.561, 21.581], [1.945, 1.811, 23.342], [3.234, 7.06, 22.972], [4.386, 1.808, 23.399], [1.844, 3.45, 19.216], [1.152, 2.855, 17.463], [7.195, 8.808, 23.349], [9.668, 8.685, 17.558], [6.59, 2.015, 16.172], [8.664, 5.709, 14.318], [5.522, 1.342, 12.972], [8.205, 7.573, 14.567], [7.201, 4.726, 13.618], [1.066, 5.309, 19.622], [0.56, 5.574, 15.338], [6.35, 9.694, 11.725], [0.414, 8.316, 12.292], [6.125, 5.357, 19.791], [4.661, 7.16, 12.565], [1.716, 2.153, 14.866], [0.857, 4.704, 11.562], [3.375, 9.124, 14.84], [5.956, 5.506, 14.642], [9.455, 8.898, 13.997], [3.568, 3.413, 14.011], [0.865, 7.546, 17.377]]}, "run_times": ["melt and quench of 2 cells with the learned potential PET-MAD, 64 runs (162 atoms): 1,924 to 5,153 s each on 4 vCPUs (AMD EPYC, Intel Xeon).", "r²SCAN relaxation, 127 runs (162 atoms): 104 to 951 s each on 16 vCPUs (AMD EPYC, Intel Xeon).", "HSE06 single point, 4 runs (162 atoms): 453 to 1,264 s each on 16 vCPUs (AMD EPYC, Intel Xeon)."]}